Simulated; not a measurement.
{"formula": "Mn2Pd3In", "space_group": "Cmmm", "property": "altermagnetism and spin splitting", "method": {"name": "r²SCAN", "program": "dft", "known_error": "Its classing of a given order agreed with a second analysis for all 137 antiferromagnets in our tests, so it is as sure as the calculated order and structure."}, "notes": ["In the calculated order, spins are opposed in all of the Mn–Mn pairs at 2.82 Å and in none at 3.68 Å. The real crystal's pattern can be another.", "The remaining notes are on the crystal's structure and ground state.", "r²SCAN can give a metal moments that are too large, or that the real one lacks, and can choose the wrong order.", "r²SCAN's large moments on Mn made several metals' volumes over 5% too large in our tests."], "structure": {"cell": {"a": 4.109, "b": 12.45, "c": 3.681}, "sites": [["Mn", "4i", 0, 0.3273, 0], ["Pd", "2c", 0.5, 0, 0.5], ["Pd", "4j", 0, 0.1699, 0.5], ["In", "2a", 0, 0, 0]], "relaxed_in": "r²SCAN", "starting_structure": "a calculated one from the Alexandria database"}, "values": {"is_altermagnet": false, "largest_spin_moment_within_a_sphere_μB": 4.15}, "ground_state": {"method": "r²SCAN", "program": "dft", "energy_above_hull_meV_per_atom": 23, "magnetic_order": "antiferromagnetic"}, "notes_on_the_results": {"notes": ["It isn't an altermagnet, since an inversion takes one spin's atoms to the other's, which makes the two spins' bands the same at every k-point. None of the orders that were searched is one."]}}